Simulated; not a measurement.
{"formula": "WO(SO4)2", "space_group": "P2_1/c", "property": "band gap", "method": {"name": "HSE06, without phonons or spin–orbit coupling, but for the values that name the coupling", "program": "dft"}, "notes": ["HSE06's band edges were sought on its k-mesh, at points where the ground state's bands lie at or near their edges, and where its own levels pointed to a narrower gap. So a place that symmetry doesn't fix is usually taken from those bands, and is only rough.", "The change that spin–orbit coupling makes to the gap is from HSE06 made self-consistent with it.", "HSE06's band edges weren't searched for again with the coupling, so its gap with that may really be narrower.", "Coordinates of k are in the reciprocal axes of the conventional cell."], "caution": "The crystal's structure or ground state is in some doubt; see the notes after the results.", "values": {"band_gap_eV": 5.46, "gap_type": "indirect, but nearly direct", "valence_top_at": "Γ", "conduction_bottom_at": "near k = (0.33, 0, 0)", "least_direct_gap_eV": 5.49, "least_direct_gap_at": "near k = (0.08, 0, 0.07)", "band_gap_with_spin_orbit_eV": 5.35, "gap_type_with_spin_orbit": "indirect", "least_direct_gap_with_spin_orbit_eV": 5.4}, "structure": {"cell": {"a": 7.429, "b": 11.686, "c": 8.97, "beta": 124.24}, "sites": [["W", "4e", 0.1699, 0.1476, 0.2518], ["S", "4e", 0.0477, 0.6725, 0.0868], ["S", "4e", 0.3146, 0.5255, 0.6395], ["O", "4e", 0.0295, 0.7489, 0.7127], ["O", "4e", 0.059, 0.0683, 0.3919], ["O", "4e", 0.1152, 0.2124, 0.6032], ["O", "4e", 0.1481, 0.5925, 0.484], ["O", "4e", 0.2535, 0.5203, 0.7778], ["O", "4e", 0.2592, 0.6577, 0.1283], ["O", "4e", 0.2733, 0.1023, 0.0912], ["O", "4e", 0.4043, 0.1962, 0.4315], ["O", "4e", 0.4703, 0.0621, 0.7884]], "relaxed_in": "r²SCAN+rVV10", "starting_structure": "a measured one from the Crystallography Open Database"}, "ground_state": {"method": "r²SCAN+rVV10", "program": "dft", "energy_above_hull_meV_per_atom": 0, "band_gap_eV": 4.23, "band_gap_with_spin_orbit_eV": 4.12, "magnetic_order": "none"}, "notes_on_the_results": {"notes": ["The remaining notes are on the crystal's structure and ground state.", "The ground state's band edges weren't searched for again with spin–orbit coupling, so its gap with that may be too wide."], "on_the_method": {"known_error": "In our tests on 35 oxides of early transition metals to which it gave over 4 eV, HSE06's gap was always wider than the measured one, mostly an edge of absorption, by 1.0 eV on average."}}, "run_times": {"this_property": ["HSE06 single point with band energies (48 atoms, 12 k-points, bands at 8 k-points): 66 s on 32 vCPUs (AMD EPYC).", "HSE06 single point with band energies (48 atoms, 8 k-points, bands at 2 k-points): 51 s on 16 vCPUs (AMD EPYC).", "HSE06+SOC single point with band energies (48 atoms, 8 k-points, bands at 2 k-points): 13 min on 8 vCPUs (AMD EPYC).", "Together these used 2.6 vCPU-hours."]}}